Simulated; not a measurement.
{"formula": "EuBS3O12", "space_group": "C2/c", "property": "Mössbauer parameters", "of": {"nucleus": "151Eu"}, "method": {"name": "r²SCAN", "program": "dft", "known_error": "In our tests its isomer shifts missed 26 measured ones by 1.3 mm/s on average, of a range of 14."}, "notes": ["The parameters are for atoms at rest. Velocities are for the γ ray of 21.54 keV. The coupling is eQVzz, for the ground level's tabulated quadrupole moment Q of +903 mb (Stone, IAEA, INDC(NDS)-0833, 2021).", "The isomer shift is against EuF₃, from the density at the nucleus by a straight line that is fitted to the measured shifts of 26 sites. It spreads the shifts of Eu(II) about half as widely again as they are measured. For Eu(III) it has held only in oxides and a fluoride. Beside Cl and Br, r²SCAN left that ion partly divalent, and its shift 4 mm/s too low. We haven't compared this nucleus's calculated couplings with measured ones.", "Spin–orbit coupling is left out, which can move the gradients at and beside Eu. In our tests it moved some heavy elements' by next to nothing, and Bi's in Bi₂Se₃ by over half.", "The gradients are those of the magnetic state, whose order, uneven filling of the orbitals or slight distortion can give a site a gradient or an asymmetry that the structure's symmetry forbids.", "The remaining notes are on the crystal's structure and ground state.", "r²SCAN puts Eu's filled 4f levels too high, which narrows the gap of a compound of divalent Eu or closes it, and its volume can be 5% too small. It also binds trivalent Eu too weakly, by about 0.6 eV for each Eu atom beyond its usual error, in our test against measurement.", "Beside the open 4f shell of trivalent Ce, Eu or Yb, the gap in r²SCAN usually opens at the 4f levels, and was 4 to 8 times too narrow in our tests on five oxides.", "r²SCAN can choose the wrong magnetic order, or give one to a crystal that really has none."], "caution": "The crystal's structure or ground state is in some doubt; see the notes after the results.", "structure": {"cell": {"a": 13.626, "b": 11.512, "c": 11.149, "beta": 93.5}, "sites": [["Eu", "8f", 0.1871, 0.0493, 0.1559], ["B", "8f", -0.0006, 0.3302, 0.9716], ["S", "8f", 0.0775, 0.1506, 0.4194], ["S", "8f", 0.1275, 0.4862, 0.0769], ["S", "8f", 0.1375, 0.2017, 0.8623], ["O", "8f", 0.0213, 0.1208, 0.1261], ["O", "8f", 0.0338, 0.2489, 0.8836], ["O", "8f", 0.0417, 0.4316, 0.5961], ["O", "8f", 0.0776, 0.2778, 0.4624], ["O", "8f", 0.0795, 0.3673, 0.0604], ["O", "8f", 0.111, 0.0795, 0.5215], ["O", "8f", 0.1202, 0.1089, 0.7753], ["O", "8f", 0.1493, 0.1512, 0.328], ["O", "8f", 0.1766, 0.4821, 0.4708], ["O", "8f", 0.1812, 0.16, 0.9769], ["O", "8f", 0.186, 0.4796, 0.1881], ["O", "8f", 0.1938, 0.2973, 0.8152]], "relaxed_in": "r²SCAN", "starting_structure": "a measured one from the Crystallography Open Database"}, "values": {"sites": {"Eu": {"isomer_shift_mm_per_s": 0.1, "quadrupole_coupling_mm_per_s": null}}}, "ground_state": {"method": "r²SCAN", "program": "dft", "energy_above_hull_meV_per_atom": 0, "magnetic_order": "ferromagnetic", "kind_of_order_is_decided_in_this_method": false}, "notes_on_the_results": {"notes": ["At Eu the calculation gives a quadrupole coupling eQVzz of ±15.13 mm/s, from Vzz = ±12.0 and η = 1.00, with Vzz in 10²¹ V/m².", "No quadrupole coupling is given as a value, since the f shell isn't half full, and this calculation can't be relied on for which of its orbitals are filled.", "No hyperfine field is given, since in our tests at Eu and Gd its contact part was 3 to 8 times the whole measured field.", "The remaining notes are on the crystal's structure and ground state.", "Its Eu has a moment of about 6 μB, which marks it as trivalent, or nearly so. The real trivalent ion has no moment in its ground state, since its orbital moment, which is left out here, cancels its spin. r²SCAN also puts its one empty majority-spin 4f level at or just above the Fermi level, which closes any real gap or makes it far too narrow.", "The magnetic order is undecided, since the lowest states are too close to rank with confidence."]}, "run_times": {"this_property": ["r²SCAN single point with electric field gradients (68 atoms, 48 k-points, spin-polarised): 12 min on 32 vCPUs (AMD EPYC)."]}}